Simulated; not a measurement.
{"subject": "Diffusion of one Ru adatom on W(110) with Pd in a quarter of its top layer", "series": ["Adatoms on W(110) with Pd in a quarter of its top layer, in which the adatom changes", "Ru adatoms on W(110), with a solute in a quarter of its top layer, in which the solute changes"], "substrate": "The cell has Pd₄W₆₀ and one adatom, in 10.95 × 10.95 Å at 109°, and is 22.2 Å high. It was cut from the bcc crystal (a = 3.162 Å in r²SCAN+rVV10), with close-packed rows along x, and its lowest 32 atoms are held. The added element's arrangement is a chosen model, p(2×2), and wasn't compared with others, such as mixed, clustered or misfitted ones. The clean slab was relaxed in each semilocal method, also from one random shake, which found nothing lower by over 0.02 eV. No other reconstruction was tried, whatever the real face does.", "method": {"r²SCAN+rVV10": "Plane-wave PAW in the DFT code, with a cutoff of 450 eV (the middle of a smooth one), 3 × 3 k-points centred on Γ, Gaussian smearing of 0.15 eV extrapolated to zero, and a dipole correction. Spin is collinear, with a free moment. Each site and saddle is converged to 0.03 eV/Å on DFT's own forces, and each saddle's DFT curvature along its path is negative or nearly zero, unless a doubt says otherwise. Forces had an SCF tolerance of 1e-6 eV an atom, which is looser than the default. Each energy had the default, and the program's search for lower electronic states.", "PBEsol": "Converged in the same way at its own lattice constant (-0.2%), with a cutoff of 420 eV. Its points began at r²SCAN+rVV10's, and it had no search of its own for other sites or paths.", "RPBE": "Converged in the same way at its own lattice constant (+1.1%), with a cutoff of 420 eV. Its points began at r²SCAN+rVV10's, and it had no search of its own for other sites or paths.", "search": "The learned potential PET-MAD-S v1.6.0 and then PET-OMAD-S v1.0.0, corrected to this case's 42 r²SCAN+rVV10 points, proposed the structures. From 14 unlike places it found 2 sites and traced 4 paths between sites, and 3 exchanges with one surface atom, of which DFT followed the lowest if it came within about 0.6 eV of the hops. Every energy here is DFT's, but which sites a saddle joins, and the stability of each point in other directions, rest on that corrected potential.", "left_out": "The energies have no zero-point or thermal part, and no spin–orbit coupling. The cell is neutral, and the surface has no defects but those named."}, "known_errors": ["No measurement on a strained, capped, alloyed or partly covered metal was compared. Against 87 measured barriers on flat faces, mostly of metals, r²SCAN+rVV10's median error is 26% (0.08 eV), more often too high than too low, which misses our mark of 20%. Between cases that share an adatom or a substrate and differ by over 0.1 eV, it has the right order in 169 of 186 pairs, with a mean error of 47% of the mean difference. The measurements have errors too, and those of different laboratories sometimes differ severalfold. On the 67 that all three have, the median errors are 25% in r²SCAN+rVV10, 26% in PBEsol and 19% in RPBE.", "Against 26 measured adsorption energies of metal atoms, nearly all on metals, r²SCAN+rVV10's median error is 26% (0.53 eV; always guessing the measured median gives 15%), and it binds too strongly in 21. That misses our mark of 10%.", "A harder search from other starts, begun on another potential, was made for 24 random cases of this sort. It changed none of 31 barriers by over 0.03 eV, and 2 more had a value in only one of the searches. Rearranged structures are only met by chance, and it met one over 0.1 eV below the usual search's lowest in 1 of those cases. In one its lowest site was 1.6 eV (20%) higher.", "In 15 random cases on flat metals, two more layers with a finer k-mesh and more vacuum changed barriers by a mean of 0.01 eV (2% of their mean size) and at most 0.03 eV, and adsorption energies by a mean of 0.04 eV (1% or less of their mean size) and at most 0.14 eV. In 1 case the larger cell gave no barrier. In one more the two cells' lowest sites were unlike structures, 2.8 eV apart.", "In 11 random cases on flat metals, a wider cell changed barriers by a mean of 0.01 eV (3% of their mean size) and at most 0.07 eV, and adsorption energies by a mean of 0.04 eV (1% of their mean size) and at most 0.11 eV. In one more the two cells' lowest sites were unlike structures, 1.1 eV apart."], "meanings": "An adsorption energy is from the clean slab and the free atom, and is negative where the atom binds. A barrier for hopping is the highest saddle on the lowest route that was found from the adatom's lowest site to a copy of it, less that site's energy. A structure counts as rearranged, and not as a site, if an atom of the slab has left its place, or if the adatom lies over 2 Å below where it would touch the slab from above (by covalent radii). In an exchange the adatom takes a surface atom's place, and that atom becomes the adatom. Its barrier also counts from the lowest site.", "doubts": ["Some of these results are doubtful; see the notes after them."], "energies_eV": {"barrier for hopping, in the easiest direction": {"r²SCAN+rVV10": 1.488, "PBEsol": 1.464, "RPBE": 1.472}, "barrier for exchange with a surface atom": {"r²SCAN+rVV10": 1.525, "PBEsol": 1.646, "RPBE": 1.304}, "adsorption energy": {"r²SCAN+rVV10": -6.558, "PBEsol": -7.487, "RPBE": -6.082}}, "agreement_between_methods": ["The barrier for hopping spans 0.024 eV among these 3 methods, or 2% of their mean size.", "The adsorption energy spans 1.405 eV among these 3 methods, or 21% of their mean size.", "Of the easiest hop and exchange, the easiest hop is lower in r²SCAN+rVV10 and PBEsol, while exchange is lower in RPBE.", "They agree on the sign of each energy that more than one of them gives."], "rates_per_second": {"about": "At 25, 100, 250 and 400 °C, for crossing one copy of that saddle from the site that its barrier counts from, by transition-state theory with no tunnelling or recrossing. Every method takes r²SCAN+rVV10's prefactors, which treat the adatom alone, on a held slab, as a quantum harmonic oscillator. The prefactors haven't been checked against measurements, and an error of 0.1 eV in a barrier changes a rate 49-fold at 25 °C and 5.6-fold at 400 °C.", "hopping, in the easiest direction": {"prefactor": "2.2e12, 2.2e12, 2.2e12, 2.2e12 (from vibrations of 2.4, 3.8 and 7.3 THz at the site, and 4.1 and 7.3 THz across the saddle)", "r²SCAN+rVV10": "1.6e-13, 1.8e-8, 1.0e-2, 1.6e1", "PBEsol": "4.0e-13, 3.8e-8, 1.8e-2, 2.5e1", "RPBE": "2.9e-13, 3.0e-8, 1.5e-2, 2.1e1", "fastest_over_slowest": "2.5, 2.1, 1.7, 1.5"}, "exchange with a surface atom": {"prefactor": "2.2e12, 2.2e12, 2.2e12, 2.2e12 (assumed to be that for hopping in the easiest direction, so these rates may be tenfold off or more)", "r²SCAN+rVV10": "3.7e-14, 5.7e-9, 4.6e-3, 8.6e0", "PBEsol": "3.4e-16, 1.3e-10, 3.1e-4, 1.1e0", "RPBE": "2.0e-10, 5.5e-6, 6.1e-1, 3.9e2", "fastest_over_slowest": "6.0e5, 4.2e4, 2.0e3, 3.6e2"}}, "routes_in_r²SCAN+rVV10": {"barrier for hopping, in the easiest direction": "Routes of this height span the whole plane. On the corrected potential one of them has 2 moves, of 3.1 and 2.4 Å, and advances by (-1.8, 5.2) Å.", "barrier for exchange with a surface atom": "On the corrected potential the Pd atom that is pushed out ends 5.4 Å from where the adatom was."}, "sites_and_saddles_in_r²SCAN+rVV10": {"lowest site": {"place": "0.3 Å from a long bridge (the lattice's own site)", "nearest_neighbours_A": "2 W at 2.39, 1 W at 2.62", "height_over_the_clean_slab's_outermost_atom_A": 1.7, "most_displaced_atom_of_the_slab": "Pd, by 0.10 Å", "adatom's_Bader_charge_e": -0.57, "adatom's_Hirshfeld_moment_muB": 0.0, "change_in_the_work_function_eV": -0.31, "atoms_around_the_adatom_A": "Ru 0.00 0.00 0.00; W -0.65 -1.49 -1.75; W 1.19 1.11 -1.75; W -1.59 1.12 -1.75; Pd 2.08 -1.47 -1.59; W 0.28 -0.20 -3.90; Pd 0.32 3.69 -1.72; Pd -3.38 -1.53 -1.72"}, "saddle of the hop": {"energy_over_the_lowest_site_eV": 1.488, "place": "a short bridge", "nearest_neighbours_A": "1 W at 2.22", "height_over_the_clean_slab's_outermost_atom_A": 1.77, "most_displaced_atom_of_the_slab": "Pd, by 0.28 Å", "adatom's_Bader_charge_e": -0.34, "adatom's_Hirshfeld_moment_muB": 0.0, "change_in_the_work_function_eV": -0.34, "adatom's_rough_share_of_the_motion_along_the_path": 0.9, "atoms_around_the_adatom_A": "Ru 0.00 0.00 0.00; W -0.55 1.21 -1.78; Pd 0.47 -1.62 -1.88; W 2.16 1.15 -1.81; W -2.21 -1.32 -1.80; W 3.19 -1.36 -1.84; W -3.32 1.20 -1.86"}, "saddle of the exchange": {"energy_over_the_lowest_site_eV": 1.525, "nearest_neighbours_A": "2 W at 2.37", "height_over_the_clean_slab's_outermost_atom_A": 1.42, "most_displaced_atom_of_the_slab": "Pd, by 2.39 Å, with its neighbours 2 W at 2.51, 1 Ru at 2.64 Å", "adatom's_Bader_charge_e": -0.31, "adatom's_Hirshfeld_moment_muB": 0.85, "cell's_moment_muB": 0.72, "change_in_the_work_function_eV": -0.18, "adatom's_rough_share_of_the_motion_along_the_path": 0.49, "atoms_around_the_adatom_A": "Ru 0.00 0.00 0.00; W 0.02 -1.85 -1.48; W 1.75 0.60 -1.48; Pd -2.14 1.51 0.34; W -2.67 -2.00 -1.52; W 1.00 3.18 -1.52; W 2.82 -2.00 -1.51; W -3.51 0.54 -1.52; W 0.96 -0.68 -3.68; W -1.68 3.13 -1.52; W 0.09 1.89 -3.64; W -1.75 -0.72 -3.64"}, "end of the exchange": {"nearest_neighbours_A": "2 W at 2.62, 2 W at 2.67, 2 W at 2.68, 1 W at 3.01, 1 W at 3.03", "height_over_the_clean_slab's_outermost_atom_A": -0.17, "most_displaced_atom_of_the_slab": "Pd, by 3.41 Å, with its neighbours 2 W at 2.58, 1 W at 2.61 Å", "place": "in the place of the atom that it pushed out", "adatom's_Bader_charge_e": -0.69, "adatom's_Hirshfeld_moment_muB": 0.0, "change_in_the_work_function_eV": -0.23, "atoms_around_the_adatom_A": "Ru 0.00 0.00 0.00; W -0.94 -1.30 -2.07; W 0.91 1.32 -2.07; W 2.67 0.01 0.09; W 0.88 -2.52 0.09; W -0.86 2.53 0.14; W -2.67 -0.03 0.14; W 1.79 -1.27 -2.06; W -1.83 1.30 -2.04; W 1.80 2.59 0.07; W -1.84 -2.56 0.07; Pd -2.33 1.65 2.07"}, "other site 1": {"energy_over_the_lowest_site_eV": 0.271, "place": "a long bridge (the lattice's own site)", "nearest_neighbours_A": "1 W at 2.37, 1 Pd at 2.51, 2 W at 2.60", "height_over_the_clean_slab's_outermost_atom_A": 1.62, "most_displaced_atom_of_the_slab": "Pd, by 0.65 Å", "adatom's_Bader_charge_e": -0.52, "adatom's_Hirshfeld_moment_muB": 0.0, "change_in_the_work_function_eV": -0.24, "atoms_around_the_adatom_A": "Ru 0.00 0.00 0.00; W 0.94 1.34 -1.71; Pd -1.28 -1.81 -1.19; W 1.46 -1.37 -1.65; W -1.78 0.92 -1.65; W -0.07 -0.10 -3.85"}}, "clean_surface": {"work_function_eV": {"r²SCAN+rVV10": 4.87, "PBEsol": 4.83, "RPBE": 4.59}, "top_layer's_d_band_centre_from_the_Fermi_level_eV": {"r²SCAN+rVV10": {"Pd": -2.87, "W": -0.05}}}, "free_atom": {"moment_muB": {"r²SCAN+rVV10": 4.0, "PBEsol": 4.0, "RPBE": 4.0}}, "notes_on_the_results": {"doubts": ["r²SCAN+rVV10 converged on a lower saddle than the one given, which the search's last paths don't include, so it may have missed a lower route.", "r²SCAN+rVV10 converged on a lower minimum than the one given, which the search's last paths don't include, so it may have missed a lower site."]}, "run_times": ["r²SCAN+rVV10 relaxation of a bulk metal in the DFT code (1 atoms): 9 s on 8 vCPUs (AMD EPYC).", "r²SCAN+rVV10 relaxation of a clean slab (64 atoms): 443 s on 16 vCPUs (AMD EPYC).", "search for sites and paths on the learned potential PET-MAD-S v1.6.0 (65 atoms): 306 s on 8 vCPUs (AMD EPYC).", "r²SCAN+rVV10 single points that steer the search in the DFT code, 9 runs (65 atoms): 176 to 857 s each on 16 vCPUs (AMD EPYC, Intel Xeon, Intel Xeon 6975P-C).", "search for sites and paths on the learned potential PET-OMAD-S v1.0.0, corrected to the DFT points so far, 3 runs (65 atoms): 246 to 342 s each on 8 vCPUs (AMD EPYC).", "r²SCAN+rVV10 points that settle a minimum, and its search for lower states, in the DFT code, 4 runs (65 atoms): 589 to 1,244 s each on 16 vCPUs (AMD EPYC, Intel Xeon).", "r²SCAN+rVV10 points that settle a saddle, and its search for lower states, in the DFT code, 3 runs (65 atoms): 874 to 1,020 s each on 16 vCPUs (AMD EPYC, Intel Xeon).", "r²SCAN+rVV10 single point of a clean slab, with the search for lower states, in the DFT code (64 atoms): 928 s on 16 vCPUs (AMD EPYC 9755).", "r²SCAN+rVV10 states of a free atom in the DFT code (1 atoms): 40 s on 8 vCPUs (AMD EPYC).", "r²SCAN+rVV10 single points for the adatom's vibrations in the DFT code, 2 runs (65 atoms): 214 to 420 s each on 16 vCPUs (AMD EPYC).", "PBEsol relaxation of a bulk metal in the DFT code (1 atoms): 8 s on 8 vCPUs (AMD EPYC).", "PBEsol relaxation of a clean slab, 2 runs (64 atoms): 37 to 796 s each on 16 vCPUs (Intel Xeon, Intel Xeon 6975P-C).", "PBEsol single point of a clean slab, with the search for lower states, in the DFT code (64 atoms): 587 s on 16 vCPUs (Intel Xeon Platinum 8488C).", "PBEsol states of a free atom in the DFT code (1 atoms): 14 s on 8 vCPUs (AMD EPYC).", "PBEsol points that settle a minimum, and its search for lower states, in the DFT code (65 atoms): 261 s on 16 vCPUs (AMD EPYC).", "PBEsol points that settle a saddle, and its search for lower states, in the DFT code, 2 runs (65 atoms): 394 to 582 s each on 16 vCPUs (AMD EPYC, Intel Xeon).", "RPBE relaxation of a bulk metal in the DFT code (1 atoms): 7 s on 8 vCPUs (AMD EPYC).", "RPBE relaxation of a clean slab, 2 runs (64 atoms): 51 to 484 s each on 16 vCPUs (AMD EPYC 9755, Intel Xeon).", "RPBE single point of a clean slab, with the search for lower states, in the DFT code (64 atoms): 269 s on 16 vCPUs (Intel Xeon).", "RPBE states of a free atom in the DFT code (1 atoms): 16 s on 8 vCPUs (AMD EPYC).", "RPBE points that settle a minimum, and its search for lower states, in the DFT code (65 atoms): 1,102 s on 16 vCPUs (Intel Xeon).", "RPBE points that settle a saddle, and its search for lower states, in the DFT code, 2 runs (65 atoms): 443 to 822 s each on 16 vCPUs (AMD EPYC, Intel Xeon)."]}